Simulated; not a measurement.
{"formula": "MgCd3Se4", "space_group": "P-43m", "property": "point defect", "of": {"defect": "interstitial H"}, "method": {"name": "r²SCAN+rVV10 supercell at one k-point, searched from several starting structures in PBEsol, corrected for its size, and set against HSE06's band edges", "program": "VASP 6.6.1, with our DFT code for the band edges and the permittivity, and pydefect 0.10.1 for the correction", "known_error": "Hydrogen's levels were 0.07 eV from measured ones on average in eight semiconductors; formation energies were 0.5 eV off for Schottky and Frenkel pairs, nearly all in halides, and a like calculation of neutral oxygen vacancies was 0.8 eV off."}, "notes": ["Charges from +1 to −1 were calculated, in a supercell of 48 atoms whose images lie 10.5 Å apart. There, at one mean-value k-point, away from Γ, VASP relaxed ten defect structures with PBEsol, and then, with r²SCAN+rVV10, the best at each charge that the defect held. A relaxation stops, often at its first step in the second functional, once it is predicted to gain under 4 meV more in the first or 8 meV in the second, and that gain is counted. One that runs out of steps may have up to 50 meV left. The size correction (after Kumagai and Oba) uses a static permittivity of 8.8.", "H₂ is taken as no richer than at 1000 K and 1 bar, and all else is at 0 K.", "Only its likeliest places were calculated, so a lower one may have been missed. Only the nearest neighbours are listed, so longer bonds may be left out.", "The remaining notes are on the crystal's structure and ground state.", "The gap in r²SCAN+rVV10 is typically 20 to 30% too narrow, by our tests."], "values": {"host_band_gap_eV": 2.04, "stable_charges": [1, -1], "transition_levels": [{"charges": "+1/-1", "above_valence_band_eV": 1.64, "below_conduction_band_eV": 0.4}], "formation_energy_with_fermi_level_at_valence_band_top_eV": {"+1": 0.58, "-1": 3.86}, "formation_energy_with_fermi_level_in_mid_gap_eV": 1.6, "growth_for_these_energies": {"favours_the_defect": "most", "chemical_potentials_from_elements_at_0_K_eV": {"H": -0.71}, "in_equilibrium_with": ["H₂ gas at 1000 K and 1 bar"]}}, "structure": {"cell": {"a": 6.057}, "sites": [["Mg", "1a", 0, 0, 0], ["Cd", "3c", 0, 0.5, 0.5], ["Se", "4e", 0.2446, 0.2446, 0.2446]], "relaxed_in": "r²SCAN+rVV10", "starting_structure": "a calculated one from the Open Quantum Materials Database"}, "ground_state": {"method": "r²SCAN+rVV10", "program": "our DFT code", "energy_above_hull_meV_per_atom": 8, "magnetic_order": "none"}, "notes_on_the_results": {"notes": ["Aligned by the mean electrostatic potential, HSE06's valence-band top lies 0.28 eV below r²SCAN+rVV10's, and its conduction-band bottom 0.21 eV above r²SCAN+rVV10's, whose gap is 1.54 eV with the supercell's settings. Unless it is said below, a deep level stays put while those edges move, so its depth changes by that edge's shift.", "The level (+1/−1) takes more than one electron at once (negative U), and there the charge 0 lies 0.37 eV higher by a hydrogen-like estimate.", "At a charge of +1, it has 1 Se at 1.49 Å. At a charge of −1, it has 1 Mg at 2.01 Å and 2 Cd at 2.12 to 2.19 Å."]}, "run_times": {"this_property": ["Our DFT code, r²SCAN single point, 2 runs (8 atoms): 5 s (54 k-points) and 8 s (256 k-points) on 4 vCPUs.", "Our DFT code, r²SCAN single point with band energies, 3 runs (8 atoms): from 3 s (54 k-points, bands at 2 k-points) to 10 s (5×5×5 k-mesh, bands at 4 k-points) on 4 vCPUs, summing to 23 s.", "Our DFT code, HSE06 single point (8 atoms, 54 k-points): 14 s on 16 vCPUs (AMD EPYC).", "Our DFT code, r²SCAN DFPT Γ-point phonons, permittivity and Born charges with their ground state (8 atoms, 5×5×5 k-mesh, further k-points of its own for the field's response): 40 s on 16 vCPUs (AMD EPYC).", "pydefect, finite-size charge corrections, 16 runs: 1 to 4 s each on 4 vCPUs (AMD EPYC), summing to 41 s.", "Its runs, timed or not, include those on the perfect crystal, and any on an element, but not those behind its hull of competing phases."]}}